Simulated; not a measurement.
{"series": "Wet etching by water, with 3 further water molecules: Ge–SiH₃, with H or F on the centre", "what_changes": "the number of F groups on the centre", "about": "These values are gathered from the members' own records, and the series may have further members that aren't given here. A pair of members is compared in the methods that have both. The methods disagree on it if two put it in opposite orders, each by more than any stated margin, and it's otherwise too close to tell if one is within that margin. Signs are counted likewise. A percentage is null where the mean size is within the margin. Agreement between methods doesn't show that they're right.", "quantities": [{"quantity": "the free-energy barrier at 25 °C, in kJ/mol, as the largest rise from the separate reactants, their complex or an intermediate", "methods_and_checks": ["Each cluster is a free molecule, whose name gives the bond that breaks after a dash, or as atoms 1 and 2 of its SMILES, and one step's rate isn't a film's etch rate. The functionals' values are def2-TZVPD single points by PySCF 2.15.1, in SMD water unless another continuum is named, on B3LYP-D4's structures, which a learned potential proposed, and with B3LYP-D4's vibrations. Any CCSD(T) is Psi4 1.11's DLPNO, with MP2's correction to the basis limit and ωB97M-V's solvation. The separate reactants are the cluster alone, and the etchant with its waters, each at 1 mol/L but for water, which is pure. Every method's barrier is along the path whose top is the lowest found by ωB97M-V, though it may start from a minimum beside that path, and every method's highest free energy is on that same path, which needn't be the lowest by the other methods. These calculations missed their check against measurements. ωB97M-V's barriers are 13 kJ/mol (17%) off on average for molecules in water, and order 49 of 53 clearly different pairs rightly, but its differences are about as far off as the measured ones are large. Against films' etch rates it's 27 kJ/mol (30%) off for Si, Ge and their compounds, and 44 (54%) too low for metals' oxides. It orders only 24 of 35 clear pairs of films rightly, and wrongly makes nitride faster than silica in dilute HF, and Ge slower than Si in H₂O₂."], "members": [{"member": "GeH₃–SiH₃", "note": "Direct.", "ωB97M-V": 195.6, "PBE0-D3(BJ)": 194.1, "r²SCAN-D4": 195.5, "LC-ωPBE-D3(BJ)": 207.3, "CCSD(T)": 213.7, "ωB97M-V in C-PCM": 210.5}, {"member": "GeH₂F–SiH₃", "note": "Direct.", "ωB97M-V": 166.1, "PBE0-D3(BJ)": 156.6, "r²SCAN-D4": 153.2, "LC-ωPBE-D3(BJ)": 171.5, "CCSD(T)": 182.7, "ωB97M-V in C-PCM": 178.7}, {"member": "GeHF₂–SiH₃", "note": "Associative.", "ωB97M-V": 165.8, "PBE0-D3(BJ)": 157.6, "r²SCAN-D4": 150.5, "LC-ωPBE-D3(BJ)": 172.8, "CCSD(T)": 178.1, "ωB97M-V in C-PCM": 177.3}, {"member": "GeF₃–SiH₃", "note": "Associative.", "ωB97M-V": 189.7, "PBE0-D3(BJ)": 179.8, "r²SCAN-D4": 156.6, "LC-ωPBE-D3(BJ)": 186.4, "ωB97M-V in C-PCM": 192.5}], "agreement": {"margin": 4.0, "all methods": {"on_each_member's_sign": {"agree": 4, "disagree": 0}, "on_each_pair's_order": {"agree": 4, "disagree": 0, "too_close_to_tell": 2}}, "PBE0-D3(BJ) against ωB97M-V": {"on_each_member's_sign": {"agree": 4, "disagree": 0}, "on_each_pair's_order": {"agree": 5, "disagree": 0, "too_close_to_tell": 1}, "mean_difference": -7.27, "mean_absolute_difference_as_percent_of_the_mean_size": 4.1, "mean_absolute_difference_in_changes_between_members_as_percent_of_their_mean_size": 23.5}, "r²SCAN-D4 against ωB97M-V": {"on_each_member's_sign": {"agree": 4, "disagree": 0}, "on_each_pair's_order": {"agree": 4, "disagree": 0, "too_close_to_tell": 2}, "mean_difference": -15.4, "mean_absolute_difference_as_percent_of_the_mean_size": 8.6, "mean_absolute_difference_in_changes_between_members_as_percent_of_their_mean_size": 89.7}, "LC-ωPBE-D3(BJ) against ωB97M-V": {"on_each_member's_sign": {"agree": 4, "disagree": 0}, "on_each_pair's_order": {"agree": 5, "disagree": 0, "too_close_to_tell": 1}, "mean_difference": 5.2, "mean_absolute_difference_as_percent_of_the_mean_size": 3.8, "mean_absolute_difference_in_changes_between_members_as_percent_of_their_mean_size": 41.2}, "ωB97M-V in C-PCM against ωB97M-V": {"on_each_member's_sign": {"agree": 4, "disagree": 0}, "on_each_pair's_order": {"agree": 5, "disagree": 0, "too_close_to_tell": 1}, "mean_difference": 10.5, "mean_absolute_difference_as_percent_of_the_mean_size": 5.8, "mean_absolute_difference_in_changes_between_members_as_percent_of_their_mean_size": 33.1}, "CCSD(T) against ωB97M-V": {"on_each_member's_sign": {"agree": 3, "disagree": 0}, "on_each_pair's_order": {"agree": 2, "disagree": 0, "too_close_to_tell": 1}, "mean_difference": 15.7, "mean_absolute_difference_as_percent_of_the_mean_size": 8.9, "mean_absolute_difference_in_changes_between_members_as_percent_of_their_mean_size": 19.5}}}, {"quantity": "the path's highest free energy above the separate reactants at 25 °C, in kJ/mol", "methods_and_checks": ["Each cluster is a free molecule, whose name gives the bond that breaks after a dash, or as atoms 1 and 2 of its SMILES, and one step's rate isn't a film's etch rate. The functionals' values are def2-TZVPD single points by PySCF 2.15.1, in SMD water unless another continuum is named, on B3LYP-D4's structures, which a learned potential proposed, and with B3LYP-D4's vibrations. Any CCSD(T) is Psi4 1.11's DLPNO, with MP2's correction to the basis limit and ωB97M-V's solvation. The separate reactants are the cluster alone, and the etchant with its waters, each at 1 mol/L but for water, which is pure. Every method's barrier is along the path whose top is the lowest found by ωB97M-V, though it may start from a minimum beside that path, and every method's highest free energy is on that same path, which needn't be the lowest by the other methods. These calculations missed their check against measurements. ωB97M-V's barriers are 13 kJ/mol (17%) off on average for molecules in water, and order 49 of 53 clearly different pairs rightly, but its differences are about as far off as the measured ones are large. Against films' etch rates it's 27 kJ/mol (30%) off for Si, Ge and their compounds, and 44 (54%) too low for metals' oxides. It orders only 24 of 35 clear pairs of films rightly, and wrongly makes nitride faster than silica in dilute HF, and Ge slower than Si in H₂O₂."], "members": [{"member": "GeH₃–SiH₃", "ωB97M-V": 195.6, "PBE0-D3(BJ)": 194.1, "r²SCAN-D4": 195.5, "LC-ωPBE-D3(BJ)": 207.3, "CCSD(T)": 213.7, "ωB97M-V in C-PCM": 210.5}, {"member": "GeH₂F–SiH₃", "ωB97M-V": 166.1, "PBE0-D3(BJ)": 156.6, "r²SCAN-D4": 153.2, "LC-ωPBE-D3(BJ)": 171.5, "CCSD(T)": 182.7, "ωB97M-V in C-PCM": 178.7}, {"member": "GeHF₂–SiH₃", "ωB97M-V": 165.8, "PBE0-D3(BJ)": 157.6, "r²SCAN-D4": 150.5, "LC-ωPBE-D3(BJ)": 172.8, "CCSD(T)": 178.1, "ωB97M-V in C-PCM": 177.3}, {"member": "GeF₃–SiH₃", "ωB97M-V": 189.7, "PBE0-D3(BJ)": 179.8, "r²SCAN-D4": 156.6, "LC-ωPBE-D3(BJ)": 186.4, "ωB97M-V in C-PCM": 192.5}], "agreement": {"margin": 4.0, "all methods": {"on_each_member's_sign": {"agree": 4, "disagree": 0}, "on_each_pair's_order": {"agree": 4, "disagree": 0, "too_close_to_tell": 2}}, "PBE0-D3(BJ) against ωB97M-V": {"on_each_member's_sign": {"agree": 4, "disagree": 0}, "on_each_pair's_order": {"agree": 5, "disagree": 0, "too_close_to_tell": 1}, "mean_difference": -7.27, "mean_absolute_difference_as_percent_of_the_mean_size": 4.1, "mean_absolute_difference_in_changes_between_members_as_percent_of_their_mean_size": 23.5}, "r²SCAN-D4 against ωB97M-V": {"on_each_member's_sign": {"agree": 4, "disagree": 0}, "on_each_pair's_order": {"agree": 4, "disagree": 0, "too_close_to_tell": 2}, "mean_difference": -15.4, "mean_absolute_difference_as_percent_of_the_mean_size": 8.6, "mean_absolute_difference_in_changes_between_members_as_percent_of_their_mean_size": 89.7}, "LC-ωPBE-D3(BJ) against ωB97M-V": {"on_each_member's_sign": {"agree": 4, "disagree": 0}, "on_each_pair's_order": {"agree": 5, "disagree": 0, "too_close_to_tell": 1}, "mean_difference": 5.2, "mean_absolute_difference_as_percent_of_the_mean_size": 3.8, "mean_absolute_difference_in_changes_between_members_as_percent_of_their_mean_size": 41.2}, "ωB97M-V in C-PCM against ωB97M-V": {"on_each_member's_sign": {"agree": 4, "disagree": 0}, "on_each_pair's_order": {"agree": 5, "disagree": 0, "too_close_to_tell": 1}, "mean_difference": 10.5, "mean_absolute_difference_as_percent_of_the_mean_size": 5.8, "mean_absolute_difference_in_changes_between_members_as_percent_of_their_mean_size": 33.1}, "CCSD(T) against ωB97M-V": {"on_each_member's_sign": {"agree": 3, "disagree": 0}, "on_each_pair's_order": {"agree": 2, "disagree": 0, "too_close_to_tell": 1}, "mean_difference": 15.7, "mean_absolute_difference_as_percent_of_the_mean_size": 8.9, "mean_absolute_difference_in_changes_between_members_as_percent_of_their_mean_size": 19.5}}}, {"quantity": "the free energy of the whole reaction with the neutral reagent, between separate molecules with no explicit water at 25 °C, in kJ/mol", "methods_and_checks": ["Each cluster is a free molecule, whose name gives the bond that breaks after a dash, or as atoms 1 and 2 of its SMILES, and one step's rate isn't a film's etch rate. The functionals' values are def2-TZVPD single points by PySCF 2.15.1, in SMD water unless another continuum is named, on B3LYP-D4's structures, which a learned potential proposed, and with B3LYP-D4's vibrations. Any CCSD(T) is Psi4 1.11's DLPNO, with MP2's correction to the basis limit and ωB97M-V's solvation. The separate reactants are the cluster alone, and the etchant with its waters, each at 1 mol/L but for water, which is pure.", "Against eight measured equilibria, ωB97M-V's net reactions are 28 kJ/mol (109%) too favourable for the four in which HF replaces a borate's OH, and 6 (47%) off on average for the rest."], "members": [{"member": "GeH₃–SiH₃", "ωB97M-V": -11.3, "PBE0-D3(BJ)": 3.7, "r²SCAN-D4": -5.9, "LC-ωPBE-D3(BJ)": -3.1, "CCSD(T)": -4.5, "ωB97M-V in C-PCM": -10.2}, {"member": "GeH₂F–SiH₃", "ωB97M-V": -36.2, "PBE0-D3(BJ)": -22.0, "r²SCAN-D4": -33.3, "LC-ωPBE-D3(BJ)": -28.7, "CCSD(T)": -31.4, "ωB97M-V in C-PCM": -35.1}, {"member": "GeHF₂–SiH₃", "ωB97M-V": -33.4, "PBE0-D3(BJ)": -20.8, "r²SCAN-D4": -32.7, "LC-ωPBE-D3(BJ)": -27.2, "CCSD(T)": -30.5, "ωB97M-V in C-PCM": -31.9}, {"member": "GeF₃–SiH₃", "ωB97M-V": 4.5, "PBE0-D3(BJ)": 13.8, "r²SCAN-D4": 1.9, "LC-ωPBE-D3(BJ)": 7.6, "CCSD(T)": 5.2, "ωB97M-V in C-PCM": 4.0}], "agreement": {"margin": 4.0, "all methods": {"on_each_member's_sign": {"agree": 2, "disagree": 0, "too_close_to_tell": 2}, "on_each_pair's_order": {"agree": 5, "disagree": 0, "too_close_to_tell": 1}}, "PBE0-D3(BJ) against ωB97M-V": {"on_each_member's_sign": {"agree": 3, "disagree": 0, "too_close_to_tell": 1}, "on_each_pair's_order": {"agree": 5, "disagree": 0, "too_close_to_tell": 1}, "mean_difference": 12.8, "mean_absolute_difference_as_percent_of_the_mean_size": 59.8, "mean_absolute_difference_in_changes_between_members_as_percent_of_their_mean_size": 13.0}, "r²SCAN-D4 against ωB97M-V": {"on_each_member's_sign": {"agree": 3, "disagree": 0, "too_close_to_tell": 1}, "on_each_pair's_order": {"agree": 5, "disagree": 0, "too_close_to_tell": 1}, "mean_difference": 1.6, "mean_absolute_difference_as_percent_of_the_mean_size": 13.6, "mean_absolute_difference_in_changes_between_members_as_percent_of_their_mean_size": 18.2}, "LC-ωPBE-D3(BJ) against ωB97M-V": {"on_each_member's_sign": {"agree": 3, "disagree": 0, "too_close_to_tell": 1}, "on_each_pair's_order": {"agree": 5, "disagree": 0, "too_close_to_tell": 1}, "mean_difference": 6.25, "mean_absolute_difference_as_percent_of_the_mean_size": 29.3, "mean_absolute_difference_in_changes_between_members_as_percent_of_their_mean_size": 11.5}, "CCSD(T) against ωB97M-V": {"on_each_member's_sign": {"agree": 4, "disagree": 0}, "on_each_pair's_order": {"agree": 5, "disagree": 0, "too_close_to_tell": 1}, "mean_difference": 3.8, "mean_absolute_difference_as_percent_of_the_mean_size": 17.8, "mean_absolute_difference_in_changes_between_members_as_percent_of_their_mean_size": 14.0}, "ωB97M-V in C-PCM against ωB97M-V": {"on_each_member's_sign": {"agree": 3, "disagree": 0, "too_close_to_tell": 1}, "on_each_pair's_order": {"agree": 5, "disagree": 0, "too_close_to_tell": 1}, "mean_difference": 0.8, "mean_absolute_difference_as_percent_of_the_mean_size": 4.9, "mean_absolute_difference_in_changes_between_members_as_percent_of_their_mean_size": 4.2}}}]}